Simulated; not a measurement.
{"formula": "PbVO3Cl", "space_group": "Pnma", "property": "the band gap in LAK, TASK, mTASK or HLE17, semilocal stand-ins for a hybrid", "method": {"name": "a meta-GGA made for gaps, starting from the crystal as relaxed in r²SCAN+rVV10", "program": "VASP 6.6.1", "settings": {"functional": "LAK"}, "run_in": "LAK", "in_general": "Each meta-GGA is self-consistent on the ground state's structure and magnetic order, without spin–orbit coupling. Against measured gaps, our mean signed errors for s–p semiconductors and for insulators over 4.5 eV were: TASK +0.1 and −0.5 eV, mTASK +0.4 and +0.5, LAK −0.2 and −2.4, HLE17 −0.3 and −1.7, and r²SCAN −0.6 and −2.5. All were low for oxides with empty d shells, and TASK averaged −0.7 in oxides and fluorides. VASP gives the levels, and our own scripts find the band edges. Any check in GPAW calls Libxc through a wrapper of our own for LAK and HLE17, and makes some of its PAW files afresh."}, "values": {"band_gap_in_LAK_in_eV": 2.45, "excess_of_the_least_direct_gap_over_the_band_gap_in_LAK_in_eV": 0.1}, "structure": {"cell": {"a": 10.026, "b": 5.247, "c": 7.093}, "sites": [["Pb", "4c", 0.1743, 0.25, 0.1051], ["V", "4c", 0.0287, 0.25, 0.5684], ["O", "4c", 0.1404, 0.25, 0.7313], ["O", "8d", 0.0894, 0.0061, 0.3875], ["Cl", "4c", 0.3951, 0.25, 0.4461]], "relaxed_in": "r²SCAN+rVV10", "starting_structure": "a measured one from the Crystallography Open Database"}, "notes_on_the_results": {"notes": ["Band gap in LAK, by VASP, on the structure that r²SCAN+rVV10 gave: 2.45 eV, indirect, from the zone-boundary point k = (0, 0.5, 0.5) to the zone-boundary point k = (0.5, 0, 0.5). The least direct gap is 2.55 eV, at Γ. Here k is in the reciprocal axes of the conventional cell.", "Band gap in r²SCAN+rVV10 itself, by our DFT code in the ground state: 2.29 eV, indirect, from a point near k = (0.13, 0, 0) to the zone-boundary point k = (0.5, 0, 0.5)."]}, "run_times": {"this_calculation": ["VASP, LAK ground state and band-edge search (24 atoms, 36 k-points): 27 min on 16 vCPUs (Intel Xeon)."]}}